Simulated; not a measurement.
{"formula": "BaRuO3", "space_group": "R-3m", "property": "a calculation that gave no result", "of": {"calculation": "a core-hole calculation", "settings": {"element": "Ba", "functional": "hse06"}}, "method": {"name": "a core-hole calculation in HSE06, for the crystal as relaxed in r²SCAN", "program": "dft"}, "notes": ["The remaining notes are on the crystal's structure and ground state.", "A real form can lie above another if it is made at high pressure or temperature. DFT can also misrank two forms, as r²SCAN puts rutile above anatase, and hcp Co above bcc.", "r²SCAN can choose the wrong magnetic order, or give one to a crystal that really has none."], "caution": "The crystal's structure or ground state is in some doubt; see the notes after the results.", "structure": {"cell": {"a": 5.755, "c": 21.702}, "sites": [["Ba", "3a", 0, 0, 0], ["Ba", "6c", 0, 0, 0.2191], ["Ru", "3b", 0, 0, 0.5], ["Ru", "6c", 0, 0, 0.3837], ["O", "9e", 0.5, 0, 0], ["O", "18h", 0.1554, 0.8446, 0.5598]], "relaxed_in": "r²SCAN", "starting_structure": "a calculated one from the Materials Project"}, "ground_state": {"method": "r²SCAN", "program": "dft", "energy_above_hull_meV_per_atom": 6, "magnetic_order": "antiferromagnetic"}, "notes_on_the_results": {"notes": ["The electrons did not reach self-consistency.", "The remaining notes are on the crystal's structure and ground state.", "The crystal lies 6 meV per atom above another structure of this formula, one from the Materials Project in space group P6_3/mmc.", "Without a U, the gap in r²SCAN of a compound with moments on an open d shell can be several times too narrow.", "The ground state leaves out spin–orbit coupling, which is strong on Ru, and can change or remove the moments, and with them the order and any gap."]}, "run_times": {"this_calculation": ["HSE06 single point (15 atoms, 64 k-points, spin-polarised): 5.2 min on 16 vCPUs (AMD EPYC).", "PBEsol+U DFPT permittivity and Born charges with their ground state (15 atoms, 196 k-points, 256-point k-mesh for the field's response in a reduced basis, spin-polarised): 17 min on 16 vCPUs (Intel Xeon).", "pydefect, image-charge correction: 2 s on 4 vCPUs (Intel Xeon).", "HSE06 ΔSCF core-level binding energy from a ground state and a core-hole run, with its SCF unconverged (60 atoms, 16 k-points, spin-polarised): 2.8 min on 32 vCPUs (AMD EPYC).", "Together these used 7.4 vCPU-hours."]}}